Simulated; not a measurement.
{"formula": "Ta2MoSe4S2", "space_group": "P3m1", "property": "band gap", "method": {"name": "HSE06, without phonons or spin–orbit coupling", "program": "dft", "known_error": "In our tests HSE06 left no gap in two magnets that are measured to have one of about 1 eV or more."}, "notes": ["The calculation keeps the crystal's symmetry, so it could miss a gap that needs orbitals or charges to order, or atoms to pair.", "Spin–orbit coupling, which is left out, can open a gap in a partly filled 4d or 5d shell.", "An atomic sphere holds only a third to three quarters of a 4d or 5d ion's spin.", "The remaining notes are on the crystal's structure and ground state.", "The magnetic orders were compared without spin–orbit coupling, which is strong on Ta, and can change which is lowest.", "r²SCAN+rVV10 can give a metal moments that are too large, or that the real one lacks, and can choose the wrong order."], "caution": "The crystal's structure or ground state is in some doubt; see the notes after the results.", "structure": {"cell": {"a": 3.359, "c": 19.779}, "sites": [["Ta", "1a", 0, 0, 0], ["Ta", "1b", "1/3", "2/3", 0.3323], ["Mo", "1a", 0, 0, 0.6518], ["Se", "1a", 0, 0, 0.2466], ["Se", "1a", 0, 0, 0.4182], ["Se", "1b", "1/3", "2/3", 0.0858], ["Se", "1b", "1/3", "2/3", 0.9141], ["S", "1b", "1/3", "2/3", 0.5759], ["S", "1b", "1/3", "2/3", 0.7277]], "relaxed_in": "r²SCAN+rVV10", "starting_structure": "a calculated one from the Alexandria database"}, "values": {"band_gap_eV": 0.0, "sizes_of_the_largest_moments_within_atomic_spheres_μB": {"Ta": 0.46}}, "ground_state": {"method": "r²SCAN+rVV10", "program": "dft", "energy_above_hull_meV_per_atom": 74, "band_gap_eV": 0.0, "band_gap_with_spin_orbit_eV": 0.0, "magnetic_order": "ferromagnetic", "kind_of_order_is_decided_in_this_method": false}, "notes_on_the_results": {"notes": ["It isn't counted as a half-metal in HSE06: the minority spin has a gap of 0.32 eV, but the Fermi level lies at or beyond its upper edge.", "The remaining notes are on the crystal's structure and ground state.", "The magnetic order is undecided, since the lowest states are too close to rank with confidence."]}, "run_times": {"this_property": ["HSE06 single point with band energies (9 atoms, 144 k-points, bands at 7 k-points, spin-polarised): 2.9 min on 16 vCPUs (Intel Xeon).", "HSE06 single point with band energies (9 atoms, 144 k-points, bands at 7 k-points, spin-polarised): 84 s on 32 vCPUs (AMD EPYC).", "PBEsol+U single point, 4 runs (9 atoms, 25 k-points, spin-polarised): 7 to 17 s each on 4 vCPUs (Intel Xeon), summing to 48 s.", "PBEsol+U search for the lowest filling of the orbitals (9 atoms, 25 k-points, spin-polarised, light settings): 4.5 min on 4 vCPUs (Intel Xeon).", "Together these used 1.9 vCPU-hours."]}}